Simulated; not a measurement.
{"formula": "Ca3Mg2Cu", "space_group": "Cmcm", "property": "plasma frequency and Fermi velocity", "method": {"name": "r²SCAN", "program": "The DFT code and BoltzTraP2 26.3.1", "known_error": "In our tests on 28 metals, its plasma frequencies missed the measured ones by 13% in the median and were mostly too high, most of all in the magnets Fe and FeSn, at 1.7 and 2.6 times the measured."}, "notes": ["BoltzTraP2 interpolated the bands from 5291 irreducible k-points. The sums over the Fermi surface are at 300 K, without spin–orbit coupling. The plasma frequency is Drude's, unscreened. All electrons are taken to have one mean free path λ, which isn't calculated. Correlations that make electrons heavier are left out.", "These are the figures of the magnetic order that is given, and can change much with that order."], "caution": "The crystal's structure or ground state is in some doubt; see the notes after the results.", "structure": {"cell": {"a": 9.427, "b": 11.339, "c": 6.445}, "sites": [["Ca", "4c", 0, 0.0827, 0.25], ["Ca", "8g", 0.1814, 0.7706, 0.25], ["Mg", "8e", 0.3429, 0, 0], ["Cu", "4c", 0, 0.3473, 0.25]], "relaxed_in": "r²SCAN", "starting_structure": "a calculated one from the Alexandria database"}, "values": {"plasma_frequency_eV": 3.72, "rms_fermi_velocity_1e5_m_per_s": 4.87, "resistivity_times_mean_free_path_1e-16_ohm_m2": 18.5, "lowest_plasma_frequency_eV": 3.34, "highest_plasma_frequency_eV": 3.95, "resistivity_times_mean_free_path_along_best_axis_1e-16_ohm_m2": 16.1, "resistivity_times_mean_free_path_along_worst_axis_1e-16_ohm_m2": 23.5, "spin_polarisation_of_current_percent": 7}, "ground_state": {"method": "r²SCAN", "program": "dft", "energy_above_hull_meV_per_atom": 119, "magnetic_order": "ferromagnetic", "kind_of_order_is_decided_in_this_method": false}, "notes_on_the_results": {"notes": ["The plasma frequency is 3.95 eV along c, 3.84 along a and 3.34 along b, with a root mean square of 3.72.", "The resistivity times λ is 16.1 × 10⁻¹⁶ Ω m² along c, 17.3 along a and 23.5 along b, with a harmonic mean of 18.5.", "The mean plasma frequency is 2.72 eV for the majority spin and 2.53 eV for the minority spin, which add in squares. In these sums the two spins have 0.34 and 0.30 states per eV and atom, with root-mean-square velocities of 4.91 and 4.83 × 10⁵ m/s. With one relaxation time, the current's spin polarisation is 7%, in favour of the majority spin.", "The remaining notes are on the crystal's structure and ground state.", "The magnetic order is undecided, since a rougher run with opposed spins, which are slight within the atomic spheres, ended near or below parallel spins and wasn't followed up. DFT often gives a metal weak moments that the real one lacks, so this one's may not be real."]}, "run_times": {"this_property": ["r²SCAN single point with band energies, 19 runs (12 atoms, 288 k-points, spin-polarised): from 39 s (bands at 112 k-points) to 2.3 min (bands at 756 k-points) on 16 vCPUs, summing to 26 min.", "BoltzTraP2, band interpolation and Boltzmann transport, 5 runs (12 atoms): from 5 s (14 bands, 48 irreducible k-points) to 23 s (15 bands, 1,936 irreducible k-points) on 4 vCPUs (Intel Xeon), summing to 51 s.", "BoltzTraP2, band interpolation and Boltzmann transport (12 atoms, 15 bands, 5,291 irreducible k-points): 2.4 min on 32 vCPUs (AMD EPYC).", "Together these used 8.3 vCPU-hours."]}}